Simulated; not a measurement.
{"formula": "CaBeCl4", "space_group": "I4_1/amd", "property": "spin–orbit splittings at the band edges", "method": {"name": "r²SCAN with spin–orbit coupling", "program": "dft", "known_error": "In our tests on 11 semiconductors with no atom heavier than tellurium, r²SCAN's split-off energies were typically 5% under the measured ones (in Carrier and Wei, arXiv:cond-mat/0403409), while its gaps are usually too narrow, and its spin splittings have had only one test against measurement (Sakano et al., arXiv:1205.3005)."}, "notes": ["The bands, and so the gap, were made self-consistent with spin–orbit coupling, with no atom moved.", "The crystal has an inversion, which with time reversal keeps every level twofold, so no band's spins are split.", "Coordinates of k are in the reciprocal axes of the conventional cell.", "The remaining notes are on the crystal's structure and ground state.", "The gap of a halide in r²SCAN is typically 25 to 35% too narrow, by our tests."], "values": {"r²SCAN_gap_without_the_coupling_eV": 6.45, "r²SCAN_gap_with_the_coupling_eV": 6.45, "valence_top_at": "near k = (0, 0, 0.25)", "conduction_bottom_at": "near k = (0.46, 0.46, 0)", "valence_spin_splitting_meV": 0, "valence_spin_splitting_coefficient_α_eV_Å": 0, "conduction_spin_splitting_meV": 0, "conduction_spin_splitting_coefficient_α_eV_Å": 0}, "structure": {"origin_choice": 2, "cell": {"a": 8.733, "c": 7.395}, "sites": [["Ca", "4a", 0, 0.75, 0.125], ["Be", "4b", 0, 0.25, 0.375], ["Cl", "16h", 0, 0.0691, 0.2037]], "relaxed_in": "r²SCAN", "starting_structure": "a calculated one from the Alexandria database"}, "ground_state": {"method": "r²SCAN", "program": "dft", "energy_above_hull_meV_per_atom": 21, "magnetic_order": "none"}, "notes_on_the_results": {"notes": ["Without the coupling, neither edge is a threefold level that lies clear of the other bands, so no split-off energy is given."]}, "run_times": {"this_property": ["r²SCAN+SOC single point with band energies (12 atoms, 32 k-points, with a search for the band edges over many further k-points): 10 s on 16 vCPUs (Intel Xeon)."]}}